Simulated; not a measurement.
{"formula": "Sr3Ag2Ge4", "space_group": "C2/m", "property": "plasma frequency and Fermi velocity", "method": {"name": "r²SCAN", "program": "The DFT code and BoltzTraP2 26.3.1", "known_error": "In our tests on 28 metals, its plasma frequencies missed the measured ones by 13% in the median and were mostly too high, most of all in the magnets Fe and FeSn, at 1.7 and 2.6 times the measured."}, "notes": ["BoltzTraP2 interpolated the bands from 1876 irreducible k-points. The sums over the Fermi surface are at 300 K, without spin–orbit coupling. The plasma frequency is Drude's, unscreened. All electrons are taken to have one mean free path λ, which isn't calculated. Correlations that make electrons heavier are left out."], "structure": {"cell": {"a": 11.982, "b": 4.36, "c": 8.941, "beta": 99.15}, "sites": [["Sr", "2a", 0, 0, 0], ["Sr", "4i", 0.3339, 0, 0.332], ["Ag", "4i", 0.3907, 0, 0.7194], ["Ge", "4i", 0.0534, 0, 0.3947], ["Ge", "4i", 0.281, 0, 0.943]], "relaxed_in": "r²SCAN", "starting_structure": "a calculated one from the Alexandria database"}, "values": {"plasma_frequency_eV": 2.94, "rms_fermi_velocity_1e5_m_per_s": 4.41, "resistivity_times_mean_free_path_1e-16_ohm_m2": 27.6, "lowest_plasma_frequency_eV": 1.74, "highest_plasma_frequency_eV": 3.8, "resistivity_times_mean_free_path_along_best_axis_1e-16_ohm_m2": 17.2, "resistivity_times_mean_free_path_along_worst_axis_1e-16_ohm_m2": 62.7}, "ground_state": {"method": "r²SCAN", "program": "dft", "energy_above_hull_meV_per_atom": 24, "magnetic_order": "none"}, "notes_on_the_results": {"notes": ["The plasma frequency is 3.80 eV along b, 2.89 at 5° from [10−1] and 1.74 at 11° from [101], with a root mean square of 2.94. On their own k-mesh, these sums have 0.44 states per eV and atom at the Fermi level.", "The resistivity times λ is 17.2 × 10⁻¹⁶ Ω m² along b, 28.9 along [10−1] and 62.7 at 17° from [101], with a harmonic mean of 27.6."]}, "run_times": {"this_property": ["r²SCAN single point with band energies, 7 runs (9 atoms, 200 k-points): from 13 s (bands at 112 k-points) to 47 s (bands at 1,876 k-points) on 16 vCPUs (AMD EPYC), summing to 2.9 min.", "BoltzTraP2, band interpolation and Boltzmann transport, 4 runs (9 atoms, 4 bands): from 3 s (112 irreducible k-points) to 15 s (1,876 irreducible k-points) on 4 vCPUs (AMD EPYC), summing to 26 s.", "Together these used 48 vCPU-minutes."]}}